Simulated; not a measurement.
{"title": "Selective deposition: a molecule's loss from a full layer of AcOH [acetic acid] on amorphous Si₃N₄ with 4.3 NH₂ and 4.3 NH per nm², by H₂O [water]", "notation": "A star marks what is bound to the surface. Where an atom or a bond is called the face's, it may be the layer's.", "scope": "Only a few sorts of loss were searched, and “the by-product” is whatever leaves the layer. No other isomer of what leaves was searched.", "series": [{"series": "Selective deposition: a molecule's loss from a layer of AcOH [acetic acid] on each surface, by H₂O [water]", "what_changes": "the surface"}, {"series": "Selective deposition: a molecule's loss from a layer of each inhibitor on amorphous Si₃N₄ with 4.3 NH₂ and 4.3 NH per nm², by H₂O [water]", "what_changes": "the inhibitor"}, {"series": "Selective deposition: a molecule's loss from a layer of AcOH [acetic acid] on amorphous Si₃N₄ with 4.3 NH₂ and 4.3 NH per nm², by each co-reactant", "what_changes": "the co-reactant"}], "method": {"slab": "The slab was cut from a glass that learned NEP potentials quenched from the melt, and that r²SCAN+rVV10 relaxed to zero stress. Its lower part is held, and the cut bonds there are capped with H. The learned PET-MAD-S 1.6 annealed both the glass and the slab's top, and r²SCAN+rVV10 then chose among several forms. It carries a layer of C₂H₃O₂ from AcOH, held by O–Si bonds, in place of some of the face's NH₂ (AcOH + NH₂* → C₂H₃O₂* + NH₃), with 5 in the cell, or 4.3 per nm². Learned potentials proposed that packing, and it's full by our own criterion. For each sort of loss up to three molecules were tried, from the half that the potential finds better held (or the nearest pairs, for a disulfide), and the easiest is given. A weaker one may go sooner, and the last ones later. For this record DFT relaxed all but the 39 held atoms of the slab's 125 (Si₃₁C₁₀H₃₃N₄₁O₁₀), in a periodic cell of 10.73 by 10.87 Å at 87° (1.16 nm²) that is 27.5 Å high.", "dft": "Plane-wave PAW DFT, with a cutoff of 540 eV (around which the plane waves fade out), the Γ point alone, Gaussian smearing of 0.01 eV and a dipole correction. Each gas is one molecule in a box, at the same cutoff. Structures were converged on r²SCAN+rVV10's own forces, to 0.03 eV/Å unless a doubt says otherwise, by our optimiser, in which a learned potential only chooses the next point. Each energy is then a single point with a search for lower electronic states, magnetic ones included. The values in HSE06-D3(BJ), optB88-vdW, rev-vdW-DF2 and ωB97M-V are such single points on r²SCAN+rVV10's structures, and not those methods' own minima or saddles.", "search_for_poses": "The bound state is the lowest unreacted one that the searches for reactions met, so only places near the reacting sites were tried.", "search_for_reactions": "The sorts of reaction were chosen by rule, from the molecule's groups and the face's sites. Each was searched with the potential PET-MAD (PET-MAD-S 1.6, learned from r²SCAN without spin), with D3(BJ) added, from many docked starts at a few sites of each kind, by climbing from half-made bonds and by driving them. DFT followed the likeliest paths of the likeliest sorts, going by their tops and by how firmly their products are held. A product is its own path's, and a lower one may lie at another site. A saddle has a negative curvature in DFT, and was followed down on both sides. No barrier was searched for between the gas, the bound state and a path's own start. A lower path, or another reaction altogether, may exist.", "warnings": "The optimiser's points go through the program's interface for dynamics, which can warn of a trajectory's energy whenever the search jumps to an unrelated structure. A real change of electronic state at a given structure shows against its single point, and is then listed as a doubt.", "states": "All of these are r²SCAN+rVV10's, unless a key names another method. An atom's number is its place in the cell, and a bonded neighbour is any atom within about 1.3 times the sum of the covalent radii, which at a saddle can be a mere contact. Energies count from the surface before the step, with any arriving gas far away. An imaginary wavenumber is from DFT's curvature along a direction that the optimiser's model gave, so its size is a lower limit. A slab's gap and edges are those of the whole thin slab at its k-points, surface states and underside included, so they aren't the material's own. Where a molecule has no bound empty level, its LUMO is a state of its box. The dipole is the whole cell's, and is positive where its positive end is on top. Lists of vibrations hold the other atoms still, and so can give a smaller imaginary one. Positions are those of the molecule and the atoms that hold it, with the vacuum along +z."}, "known_errors": ["This method's transition states missed our check against measurements: r²SCAN+rVV10 put 18 of 19, mostly of small molecules on silicon and metals, lower against the gas than experiments do, and was off by 0.38 eV on average (76% of their mean size, or 3.7 decades in a rate at 250 °C), and rev-vdW-DF2 by 0.30 eV (59%). A second check judged r²SCAN+rVV10's mean errors by pass marks that we fixed beforehand. Its measurements are mostly of small molecules, and its desorptions mostly of weakly bound ones, near 200 K. The 55 free-energy barriers to desorption from metals were 22% off, mostly too high, which passes, but is no better than guessing one value for all (rev-vdW-DF2 was 30% off, mostly too low, and misses). Without Au and Ag r²SCAN+rVV10's error is 32%, which would miss. The 31 on bare oxides and graphite were 18% off, which passes (rev-vdW-DF2 was 29% off, and misses). The 20 prefactors of desorption were 1.5 decades off, mostly too high, which only just passes, but is no better than guessing one value for all. The 16 free-energy barriers to a first reaction on metals were 26% off, mostly too low, which misses (rev-vdW-DF2 was 26% off, mostly too low, and misses). The 14 free-energy barriers to a layer's decomposition on metals were 51% off, mostly too high, which misses, and is no better than guessing one value for all (rev-vdW-DF2 was 50% off, and misses). The worst was four times too high, in a perfect layer that left its fragments no free site, and 3 more layers gave no value. The 10 chances that a precursor reacts at a collision were 4.2 decades off, too high in 8, which misses, and is no better than guessing one value for all (rev-vdW-DF2 was 4.0 decades off, too high in 8, and misses). About half of those references are our estimates from the dose that saturates a face, whereas the calculation is for its best site. The 12 chances that H₂ or CH₄ reacts at a collision with a metal were 1.6 decades off, too high in 12, which passes (rev-vdW-DF2 was 1.0 decades off, too high in 10, and passes). The 43 full layers' densities were 27% off, which misses. On metals the outcome was right for 42 of 43 molecules that react on heating, and 18 of 27 that leave whole, which misses. Another 5 of its slowest cases hadn't ended. No rate was checked for a precursor of Mo, Ru or Hf, on a native oxide, or for any precursor on a layer.", "Outside the rates, energies are electronic ones, extrapolated to no smearing, with no zero-point, thermal or entropy terms and no spin–orbit coupling. They hold for this slab and coverage, and the slab's size wasn't varied for this case.", "The layer is one small, perfect patch, and its neighbours' rearranging adds noise to every energy. A molecule beside a gap, a step or an earlier loss may go much sooner. One that has made further bonds to the face or to its neighbours, which this layer leaves out, may go much later.", "These are calculated steps on ideal slabs, and no forecast of whether or where a film grows, even where the methods agree. A rule that we built on such steps called 22 of 50 published cases of selective deposition rightly (44%), where always saying “no selectivity” gets 25.", "The Si₃N₄ slab isn't in its lowest form. The values here count from the slab as it was prepared, unless they say otherwise."], "doubts": ["This is one patch of 1.2 nm² of one glass, whose sites differ from each other and from other patches'. Its top has tetrahedra that share an edge, which may be unusually reactive.", "Some of these results are doubtful; see the notes after them."], "binding": {"value": {"quantity": "adsorption energy, which is negative where it binds. With its sign turned it's the barrier to desorption, if none lies in the way of adsorption", "eV": {"r²SCAN+rVV10": -0.64, "HSE06-D3(BJ)": -0.57, "optB88-vdW": -0.63, "rev-vdW-DF2": -0.57, "ωB97M-V": -0.61}, "agreement": "The slab's 5 methods with dispersion agree on the sign, and span 0.07 eV, or 11% of r²SCAN+rVV10's value."}, "held_by": "1 hydrogen bond between its H and the face's O, 1 hydrogen bond between its O and the face's H and 1 hydrogen bond between its H and the face's N", "shortest_distances_Å": {"its H to the face's O": 1.79, "its O to the face's H": 2.08, "its H to the face's N": 2.18}, "states": {"the surface alone": {"bonded_neighbours_Å": {"H87": "N68 1.01", "O122": "C120 1.20"}, "bader_charges_e": {"H87": 0.47, "O122": -1.24}, "gap_eV": {"r²SCAN+rVV10": 3.98, "HSE06-D3(BJ)": 4.92}, "band_edges_from_the_vacuum_eV": {"r²SCAN+rVV10": {"highest_filled": -5.25, "lowest_empty": -1.26}, "HSE06-D3(BJ)": {"highest_filled": -5.88, "lowest_empty": -0.97}}, "dipole_e_Å": 0.0}, "the free molecule": {"bonded_neighbours_Å": {"O126": "H127 0.96, H128 0.96", "H127": "O126 0.96"}, "bader_charges_e": {"O126": -1.13, "H127": 0.57}, "homo_lumo_gap_eV": {"r²SCAN+rVV10": 7.22, "HSE06-D3(BJ)": 7.97}}, "the bound molecule": {"bonded_neighbours_Å": {"H87": "N68 1.02", "O122": "C120 1.21", "O126": "H127 0.97, H128 0.97", "H127": "O126 0.97"}, "bader_charges_e": {"H87": 0.47, "O122": -1.25, "O126": -1.22, "H127": 0.62, "sum over the atoms from the gas": -0.01}, "gap_eV": {"r²SCAN+rVV10": 4.02, "HSE06-D3(BJ)": 4.95}, "dipole_e_Å": -0.03}}, "vibrations": {"method": "r²SCAN+rVV10, harmonic, with imaginary wavenumbers written as negative", "moving_atoms": "H4NO2", "zero_point_energy_less_the_reactants_eV": 0.11, "wavenumbers_per_cm": [3702, 3643, 3560, 3315, 1658, 1166, 1093, 1007, 773, 722, 671, 586, 554, 483, 417, 410, 304, 260, 190, 120, 91]}, "positions_Å": "N68 -3.35 0.34 12.87; H87 -3.25 -0.11 13.78; C120 -1.71 2.84 15.11; O122 -2.18 1.79 15.47; O126 -2.26 -0.96 15.40; H127 -2.18 0.00 15.53; H128 -1.42 -1.22 14.99"}, "reactions": [{"sort": "the group's replacement by the co-reactant", "equation": "C₂H₃O₂* + H₂O → AcOH + OH*", "reacting_bonds": {"where_the_path's_search_began": "at a Si atom bonded to three N and one O, for the first molecule that was tried", "bonds_to_form": ["H127–O108", "O126–Si71"], "bonds_to_break": ["O126–H127", "O107–Si71"]}, "outcome": "One saddle was found on the path.", "doubts": ["Some of these results are doubtful; see the notes after them."], "values": [{"quantity": "barrier, from the bound molecule to the highest saddle", "eV": {"r²SCAN+rVV10": 0.91, "HSE06-D3(BJ)": 0.98, "optB88-vdW": 0.91, "rev-vdW-DF2": 0.89, "ωB97M-V": 0.94}, "agreement": "The slab's 5 methods with dispersion span 0.09 eV, or 10% of r²SCAN+rVV10's value."}, {"quantity": "energy of the highest saddle, from the reactants apart", "eV": {"r²SCAN+rVV10": 0.27, "HSE06-D3(BJ)": 0.41, "optB88-vdW": 0.28, "rev-vdW-DF2": 0.32, "ωB97M-V": 0.33}, "agreement": "The slab's 5 methods with dispersion agree on the sign, and span 0.14 eV, or 52% of r²SCAN+rVV10's value."}, {"quantity": "reaction energy with all the products on the surface, from the reactants apart", "eV": {"r²SCAN+rVV10": -0.94, "HSE06-D3(BJ)": -0.86, "optB88-vdW": -0.9, "rev-vdW-DF2": -0.86, "ωB97M-V": -0.84}, "agreement": "The slab's 5 methods with dispersion agree on the sign, and span 0.10 eV, or 11% of r²SCAN+rVV10's value."}, {"quantity": "reaction energy with the by-product in the gas, from the reactants apart", "eV": {"r²SCAN+rVV10": -0.06, "HSE06-D3(BJ)": -0.05, "optB88-vdW": 0.02, "rev-vdW-DF2": -0.08, "ωB97M-V": 0.03}, "agreement": "The slab's 5 methods with dispersion lie on both sides of zero, and span 0.11 eV, about a value near zero."}, {"quantity": "desorption energy of the by-product, which includes the surface's relaxation afterwards, with no barrier searched for", "eV": {"r²SCAN+rVV10": 0.88, "HSE06-D3(BJ)": 0.81, "optB88-vdW": 0.93, "rev-vdW-DF2": 0.78, "ωB97M-V": 0.86}, "agreement": "The slab's 5 methods with dispersion agree on the sign, and span 0.15 eV, or 17% of r²SCAN+rVV10's value."}], "notes": ["Where two minima follow each other on the path, the saddle between them wasn't located. They can differ in conformation or in bonding."], "states": [{"state": "the path's start", "is": "a minimum", "energy_eV": -0.45, "lengths_Å": {"H127–O108": 2.04, "O126–Si71": 5.36, "O126–H127": 0.97, "O107–Si71": 1.65}}, {"state": "the saddle", "is": "a saddle", "energy_eV": 0.27, "lengths_Å": {"H127–O108": 1.64, "O126–Si71": 2.34, "O126–H127": 0.99, "O107–Si71": 1.71}, "angles_deg": {"O126–H127–O108": 156, "H127–O126–Si71": 98, "O107–Si71–O126": 77}, "imaginary_wavenumber_per_cm": 116, "bonded_neighbours_Å": {"Si71": "O107 1.71, N70 1.76, N66 1.77, N58 1.89", "O107": "C106 1.34, Si71 1.71", "O108": "C106 1.22", "O126": "H128 0.97, H127 0.99", "H127": "O126 0.99"}, "bader_charges_e": {"Si71": 3.18, "O107": -1.41, "O108": -1.23, "O126": -1.25, "H127": 0.63}, "gap_eV": {"r²SCAN+rVV10": 3.9, "HSE06-D3(BJ)": 4.87}, "dipole_e_Å": 0.02}, {"state": "intermediate 1", "is": "a minimum", "energy_eV": 0.16, "lengths_Å": {"H127–O108": 1.42, "O126–Si71": 1.86, "O126–H127": 1.06, "O107–Si71": 1.79}}, {"state": "the path's end", "is": "a minimum", "energy_eV": -0.94, "lengths_Å": {"H127–O108": 1.02, "O126–Si71": 1.63, "O126–H127": 3.18, "O107–Si71": 5.21}, "bonded_neighbours_Å": {"Si71": "O126 1.63, N66 1.74, N70 1.77, N58 1.82", "O107": "C106 1.21", "O108": "H127 1.02, C106 1.34", "O126": "H128 0.97, Si71 1.63", "H127": "O108 1.02"}, "bader_charges_e": {"Si71": 3.21, "O107": -1.26, "O108": -1.23, "O126": -1.46, "H127": 0.62}, "gap_eV": {"r²SCAN+rVV10": 4.01, "HSE06-D3(BJ)": 4.94}, "dipole_e_Å": 0.07}, {"state": "the surface after the step", "is": "a minimum", "lengths_Å": {"O126–Si71": 1.63}, "bonded_neighbours_Å": {"Si71": "O126 1.63, N66 1.74, N70 1.77, N58 1.82", "O126": "H128 0.96, Si71 1.63"}, "bader_charges_e": {"Si71": 3.21, "O126": -1.44}, "gap_eV": {"r²SCAN+rVV10": 3.95, "HSE06-D3(BJ)": 4.87}, "band_edges_from_the_vacuum_eV": {"r²SCAN+rVV10": {"highest_filled": -5.15, "lowest_empty": -1.2}, "HSE06-D3(BJ)": {"highest_filled": -5.79, "lowest_empty": -0.91}}, "dipole_e_Å": 0.05}, {"state": "the leaving gas", "is": "a molecule of C₂H₄O₂", "lengths_Å": {"H127–O108": 0.97}, "bonded_neighbours_Å": {"O107": "C106 1.20", "O108": "H127 0.97, C106 1.36", "H127": "O108 0.97"}, "bader_charges_e": {"O107": -1.23, "O108": -1.15, "H127": 0.59}, "homo_lumo_gap_eV": {"r²SCAN+rVV10": 6.05, "HSE06-D3(BJ)": 7.23}}], "vibrations_at_its_top": {"method": "r²SCAN+rVV10, harmonic, with imaginary wavenumbers written as negative", "moving_atoms": "C2H5O4Si", "zero_point_energy_less_the_reactants_eV": 0.12, "wavenumbers_per_cm": [3688, 3247, 3173, 3128, 3051, 1720, 1671, 1464, 1435, 1381, 1248, 1138, 1054, 1027, 979, 906, 713, 689, 646, 595, 556, 511, 468, 423, 374, 336, 303, 280, 245, 193, 176, 150, 131, 83, 59, -87]}, "positions_Å": {"the saddle": "N58 -0.26 1.38 12.27; N66 2.15 2.66 12.55; N70 2.37 -0.06 13.33; Si71 1.29 1.33 13.35; C105 -0.75 -0.40 16.29; C106 0.49 0.30 15.82; O107 0.31 1.05 14.72; O108 1.54 0.23 16.43; H109 -0.45 -1.27 16.88; H110 -1.38 -0.69 15.46; H111 -1.31 0.28 16.93; O126 2.56 2.19 15.12; H127 2.38 1.47 15.78; H128 3.50 2.06 14.91", "the surface after the step": "N58 -0.26 1.36 12.28; N66 2.22 2.71 12.57; N70 2.35 -0.02 13.31; Si71 1.29 1.40 13.24; O126 0.89 1.83 14.76; H128 0.28 1.22 15.20"}, "notes_on_the_results": {"doubts": ["O107–Si71 and O126–H127 parted between intermediate 1 and the path's end, where no saddle was located, so the saddles given are those of other parts of the step."]}}], "rates": {"about": "Rates are by transition-state theory, from each named method's energies on r²SCAN+rVV10's structures, with a value for each temperature. The spread is the range of the methods' logarithms. rev-vdW-DF2 and optB88-vdW are close kin, so their agreement shows little. Gases are ideal, with their translation, rigid rotation, symmetry number and spin. Calculated vibrations are r²SCAN+rVV10's harmonic ones, of the whole molecule and of the surface's light atoms that it engages. A small imaginary one counts as real, and any under 50 cm⁻¹ is raised to that. Every site is taken to cover 0.2 nm², to match the calculated one, to ignore its neighbours and to trap each molecule that strikes it while it's empty. Desorption follows from that by detailed balance. “At once” marks a constant over kT/h, about 10¹³ s⁻¹, where this theory fails and no spread is given. A reaction's rate is how fast an unreacted site is converted for good, if that were its only reaction. A layer's group that leaves as a molecule counts as lost only once it's in the gas. The rate includes the wait for a molecule, so it can't exceed the collisions, and methods that all reach that limit may still differ on the barrier. Tunnelling, other conformers and a weakly bound molecule's free gliding are left out, so the spread isn't the whole error. These are single steps on an ideal face, and not rates of growth.", "celsius": [150, 250, 350, 450], "gas_pressure_Pa": 10, "log10_collisions_with_a_site_per_second": [4.8, 4.7, 4.7, 4.7], "the_whole_molecule": {"vibrations": "calculated", "entropy_of_adsorption_J_per_mol_K_at_250_C_and_1_bar": -141, "desorption": {"log10_prefactor_per_second_at_250_C": 15.9, "arrhenius_activation_energy_eV_at_250_C": {"r²SCAN+rVV10": 0.52, "rev-vdW-DF2": 0.45, "optB88-vdW": 0.51, "HSE06-D3(BJ)": 0.45, "ωB97M-V": 0.49}, "log10_rate_constant_per_second": {"r²SCAN+rVV10": [9.6, 10.8, 11.6, 12.2], "rev-vdW-DF2": [10.5, 11.5, 12.2, 12.7], "optB88-vdW": [9.8, 11.0, 11.7, 12.3], "HSE06-D3(BJ)": [10.5, 11.6, 12.2, 12.7], "ωB97M-V": [10.0, 11.1, 11.9, 12.4], "spread": [0.9, 0.8, 0.6, 0.5]}}, "log10_share_of_sites_taken_if_it_did_not_react": {"r²SCAN+rVV10": [-4.8, -6.1, -6.9, -7.5], "rev-vdW-DF2": [-5.7, -6.8, -7.5, -8.0], "optB88-vdW": [-5.0, -6.2, -7.0, -7.6], "HSE06-D3(BJ)": [-5.7, -6.8, -7.5, -8.0], "ωB97M-V": [-5.2, -6.4, -7.2, -7.7], "spread": [0.9, 0.7, 0.6, 0.5]}}, "reactions": [{"equation": "C₂H₃O₂* + H₂O → AcOH + OH*", "vibrations": "calculated", "over_its_transition_state_from_the_bound_molecule": {"log10_prefactor_per_second_at_250_C": 11.3, "arrhenius_activation_energy_eV_at_250_C": {"r²SCAN+rVV10": 0.9, "rev-vdW-DF2": 0.88, "optB88-vdW": 0.9, "HSE06-D3(BJ)": 0.97, "ωB97M-V": 0.93}, "log10_rate_constant_per_second": {"r²SCAN+rVV10": [0.5, 2.6, 4.0, 5.0], "rev-vdW-DF2": [0.8, 2.8, 4.1, 5.1], "optB88-vdW": [0.5, 2.6, 4.0, 5.0], "HSE06-D3(BJ)": [-0.3, 1.9, 3.4, 4.5], "ωB97M-V": [0.2, 2.3, 3.7, 4.8], "spread": [1.1, 0.9, 0.7, 0.6]}}, "log10_reverse_rate_constant_per_second": {"r²SCAN+rVV10": [-2.2, 0.6, 2.5, 3.8], "rev-vdW-DF2": [-1.9, 0.8, 2.6, 4.0], "optB88-vdW": [-2.0, 0.8, 2.6, 4.0], "HSE06-D3(BJ)": [-3.0, -0.1, 1.9, 3.4], "ωB97M-V": [-1.7, 0.9, 2.8, 4.1], "spread": [1.3, 1.0, 0.9, 0.7]}, "desorption_of_its_by_product": {"log10_prefactor_per_second_at_250_C": 17.6, "arrhenius_activation_energy_eV_at_250_C": {"r²SCAN+rVV10": 0.8, "rev-vdW-DF2": 0.7, "optB88-vdW": 0.85, "HSE06-D3(BJ)": 0.73, "ωB97M-V": 0.78}, "log10_rate_constant_per_second": {"r²SCAN+rVV10": [8.0, 9.9, 11.1, 12.0], "rev-vdW-DF2": [9.2, 10.8, 11.9, 12.7], "optB88-vdW": [7.5, 9.5, 10.8, 11.7], "HSE06-D3(BJ)": [8.9, 10.5, 11.7, 12.5], "ωB97M-V": [8.3, 10.1, 11.3, 12.1], "spread": [1.7, 1.3, 1.1, 1.0]}}, "log10_chance_that_a_colliding_molecule_reacts_before_it_leaves": {"r²SCAN+rVV10": [-9.1, -8.2, -7.7, -7.2], "rev-vdW-DF2": [-9.7, -8.8, -8.1, -7.6], "optB88-vdW": [-9.3, -8.4, -7.8, -7.3], "HSE06-D3(BJ)": [-10.8, -9.6, -8.8, -8.2], "ωB97M-V": [-9.8, -8.8, -8.2, -7.6], "spread": [1.7, 1.4, 1.1, 1.0]}, "log10_rate_per_site_per_second": {"r²SCAN+rVV10": [-4.3, -3.5, -3.0, -2.5], "rev-vdW-DF2": [-4.9, -4.0, -3.4, -2.9], "optB88-vdW": [-4.5, -3.7, -3.1, -2.7], "HSE06-D3(BJ)": [-6.0, -4.9, -4.1, -3.6], "ωB97M-V": [-5.0, -4.1, -3.5, -3.0], "spread": [1.7, 1.4, 1.1, 1.1]}}]}, "notes_on_the_results": {"doubts": ["The layer is crowded, in that its weakest molecule gains 0.3 eV less than a lone one in r²SCAN+rVV10. Any one molecule's loss can relieve that, so a fast loss may only thin the layer."]}, "run_times": ["r²SCAN+rVV10 relaxation, with the learned potential PET-MAD choosing the steps, 5 runs (120 to 128 atoms): 55 to 149 s each on 16 vCPUs (AMD EPYC).", "r²SCAN+rVV10 single point, with a search for lower electronic states, 9 runs (120 to 128 atoms): 37 to 84 s each on 16 vCPUs (AMD EPYC).", "r²SCAN+rVV10 relaxation of a molecule in the DFT code, with the learned potential PET-MAD choosing the steps, 2 runs (3 to 8 atoms): 14 to 25 s each on 8 vCPUs (AMD EPYC).", "r²SCAN+rVV10 single point of a molecule in the DFT code, with a search for lower electronic states, 2 runs (3 to 8 atoms): 15 to 42 s each on 8 vCPUs (AMD EPYC).", "search for the step's paths with the learned potential PET-MAD and D3(BJ) (128 atoms): 4,570 s on 32 vCPUs (AMD EPYC).", "r²SCAN+rVV10 search for saddles and their ends in the DFT code, with the learned potential PET-MAD choosing the steps (128 atoms): 1,408 s on 16 vCPUs (AMD EPYC).", "anneals by molecular dynamics, and relaxations with a learned potential, and not DFT (120 atoms): 85 s on one shared H100.", "rev-vdW-DF2 single point of a molecule in the DFT code, with a search for lower electronic states, 2 runs (3 to 8 atoms): 9 to 24 s each on 8 vCPUs (AMD EPYC).", "optB88-vdW single point of a molecule in the DFT code, with a search for lower electronic states, 2 runs (3 to 8 atoms): 16 to 22 s each on 8 vCPUs (AMD EPYC).", "HSE06-D3(BJ) single point of a molecule in the DFT code, with a search for lower electronic states, 2 runs (3 to 8 atoms): 10 to 33 s each on 8 vCPUs (AMD EPYC, Intel Xeon).", "ωB97M-V single point of a molecule in the DFT code, with a search for lower electronic states, 2 runs (3 to 8 atoms): 44 to 119 s each on 8 vCPUs (AMD EPYC, Intel Xeon).", "rev-vdW-DF2 single point, with a search for lower electronic states (125 atoms): 62 s on 16 vCPUs (AMD EPYC).", "optB88-vdW single point, with a search for lower electronic states (125 atoms): 41 s on 16 vCPUs (AMD EPYC).", "HSE06-D3(BJ) single point, with a search for lower electronic states (125 atoms): 17 s on one H200.", "ωB97M-V single point, with a search for lower electronic states (125 atoms): 27 s on one H200.", "rev-vdW-DF2 single points on 4 structures in the DFT code, with a search for lower electronic states (128 atoms): 188 s on 16 vCPUs (AMD EPYC).", "optB88-vdW single points on 4 structures in the DFT code, with a search for lower electronic states (128 atoms): 183 s on 16 vCPUs (AMD EPYC).", "HSE06-D3(BJ) single points on 4 structures in the DFT code, with a search for lower electronic states (128 atoms): 45 s on one H200.", "ωB97M-V single points on 4 structures in the DFT code, with a search for lower electronic states (128 atoms): 116 s on one H200.", "r²SCAN+rVV10 force constants by finite differences in the DFT code, 8 runs (120 to 128 atoms): 145 to 752 s each on 16 vCPUs (AMD EPYC, Intel Xeon).", "r²SCAN+rVV10 force constants by finite differences in the DFT code, 2 runs (3 to 8 atoms): 57 to 251 s each on 8 vCPUs (AMD EPYC)."]}